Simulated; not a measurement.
{"formula": "MgV2Rh3Sb3", "space_group": "Cc", "property": "Bader charges", "method": {"name": "r²SCAN, with Bader's analysis of the density", "program": "our DFT code", "known_error": "In our tests on over 100 crystals, our DFT code's and VASP's mean charges of an element differed by 0.01 e in the median, and by about 0.3 e at most, in perchlorates, where our DFT code's match a calculation with all the electrons."}, "notes": ["Sites are numbered by element in the order of the structure's list, and are given only where an element's atoms differ by 0.05 e or more.", "A Bader charge is not an oxidation state: in a salt it's usually smaller, and in an alloy it also counts how the atoms share the space.", "Our own script averages the atoms' charges, and gives any maximum of the density on a bond between two like atoms of a non-metal or metalloid to those atoms.", "The values leave out spin–orbit coupling."], "caution": "The crystal's structure or ground state is in some doubt; see the notes after the results.", "values": {"mean_charges_e": {"Mg": 1.62, "V": 1.19, "Rh": -1.23, "Sb": -0.11}, "charges_of_unlike_sites_e": {"Rh1": -1.28, "Rh2": -1.21, "Rh3": -1.21, "Sb1": -0.13, "Sb2": -0.11, "Sb3": -0.08}, "mean_basin_volumes_Å3": {"Mg": 5.8, "V": 11.6, "Rh": 21.6, "Sb": 24.6}}, "structure": {"cell": {"a": 7.439, "b": 12.838, "c": 7.46, "beta": 109.75}, "sites": [["Mg", "4a", 0, 0.0848, 0], ["V", "4a", 0.0016, 0.2507, 0.5075], ["V", "4a", 0.0066, 0.4163, 0.0076], ["Rh", "4a", 0.3617, 0.4041, 0.1123], ["Rh", "4a", 0.3724, 0.2395, 0.64], ["Rh", "4a", 0.3972, 0.0838, 0.1394], ["Sb", "4a", 0.2462, 0.0777, 0.7602], ["Sb", "4a", 0.2499, 0.2453, 0.2625], ["Sb", "4a", 0.2622, 0.4187, 0.7458]], "relaxed_in": "r²SCAN", "starting_structure": "a calculated one from the Open Quantum Materials Database"}, "ground_state": {"method": "r²SCAN", "program": "our DFT code", "energy_above_hull_meV_per_atom": 0, "magnetic_order": "none"}, "notes_on_the_results": {"notes": ["The remaining notes are on the crystal's structure and ground state.", "Without spin–orbit coupling, a narrow gap in r²SCAN of a compound of Sb, Te, Hg or Tl can be too wide as well as too narrow."]}, "run_times": {"this_property": ["Our DFT code, r²SCAN single point with Bader charges (18 atoms, 5×5×5 k-mesh): 49 s on 16 vCPUs (Intel Xeon)."]}}